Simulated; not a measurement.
{"material": "ZrW₂ on Ge(110)", "family": "metallic compounds on silicon and germanium", "design": {"semiconductor": "Ge", "face": "(110)", "contact": "ZrW2"}, "name": "ZrW₂ on Ge(110)", "semiconductor": "Ge", "semiconductor_face": "(110)", "contact": "ZrW2", "contact_structure": "relaxed from COD 1540828", "contact_space_group": "Fd-3m", "spin": "none, so any magnetic order is left out", "terminating_element": null, "segregated_element": null, "method": "Periodic cells of alternating semiconductor and contact, each with two interfaces and its own orientation of the contact, which takes the strain. The learned potential PET-MAD chose each cell's endings and arrangement. Our DFT code then relaxed all but the semiconductor's middle in r²SCAN (PAW, 480 eV). A barrier joins r²SCAN's Fermi level to the bulk's HSE06 band edges through the electrostatic potential in that middle, with spin–orbit coupling in the valence edge. It and the interface energy are means of the cell's two interfaces. The interface energy is against the bulk semiconductor and the strained contact, whose strain energy is the learned potential's, at the chemical potentials given, which are in the middle of any range that is left free, and against the pure element for any added atoms. That with no reservoir has each cell at the potentials that favour it least, of those that the two crystals allow. A relaxation has settled once its forces are under 0.12 eV/Å and the next step promises under 0.03 eV, or once they are under 0.35 eV/Å and two steps have gained under 0.03 eV.", "check_against_measurements": {"summary": "This method failed its comparison with measurements on such contacts. Against published barriers of 12 compound contacts on Si and Ge, half of them sputtered nitrides and most with one reading, it was 0.30 eV off (root mean square). The difference between two contacts was 0.36 eV off, which is worse than the 0.26 eV of predicting none, and had the right sign in only 7 of 18 pairs that differ by 0.2 eV or more. Three of the nitrides, including the worst miss, had an amorphous layer at the interface, which the calculation lacks, but it fails without them too. SiGe and interface energies are unchecked. So these values are this method's, and aren't known to be a real contact's.", "properties": {}}, "known_limit": "In the comparison with measurements, six of the seven contacts on Ge whose electron barriers were calculated under 0.35 eV measure 0.49 to 0.60 eV. So a low calculated electron barrier on Ge, or a high one for holes, is probably not a real contact's.", "notes": ["every interface is clean and at 0 K; the search lets the outer 3 to 4 Å of each crystal mix, which for a reactive metal can take up most or all of the contact, as that may be only 11 Å thick", "the search is short and can miss the lowest arrangement, and the barriers have no image lowering or band bending", "the k-mesh is shifted to leave out the zone's centre, so states at a band's very edge aren't sampled; a negative barrier means that the Fermi level lies in the band, and its size is rough", "VASP supplied the band edges' small steps from the k-mesh to the true extrema, and the spin–orbit shift"], "caution": "Some of these results are doubtful; see the notes after them.", "electron_barrier_eV": 0.39, "hole_barrier_eV": 0.26, "hse06_band_gap_eV": 0.65, "interface_energy_J_per_m2": -0.71, "interface_energy_with_no_reservoir_J_per_m2": -0.46, "values_are": "means over the cells", "cells_without_a_result": 0, "barrier_standard_error_eV": 0.14, "barrier_standard_error_is": "from the 0.14 eV by which such a contact's cells usually scatter", "chemical_potentials_against_the_elements_eV": {"Ge": 0.0, "Zr": -0.21, "W": -0.1}, "cells": [{"contact_face": "(110)", "contact_strains_percent": [5.2, 5.2], "area_angstrom2": 45.6, "formula": "Ge52W18Zr16", "electron_barrier_eV": 0.39, "hole_barrier_eV": 0.26, "interface_energy_J_per_m2": -0.71, "rough_electron_barriers_at_the_semiconductors_upper_and_lower_faces_from_the_field_in_its_middle_eV": [0.5, 0.29], "k_mesh": [6, 4, 1], "largest_force_eV_per_angstrom": 0.201, "relaxation_settled": true, "thickest_mixed_layer_angstrom": 2.7, "contact_atoms": 34, "contact_atoms_over_3.6_angstrom_from_the_semiconductors": 16, "structure_from_the_learned_potential": {"lattice_angstrom": [[0.0, 5.676, 0.0], [-8.027, 0.0, 0.0], [-3.432, -2.674, 40.105]], "species": ["Zr", "W", "W", "Zr", "W", "W", "Ge", "Ge", "Ge", "Zr", "Zr", "Zr", "Ge", "Zr", "Ge", "Ge", "Ge", "Ge", "Ge", "Ge", "Ge", "Ge", "Ge", "Ge", "Ge", "Ge", "Ge", "Ge", "Ge", "Ge", "Ge", "Ge", "Ge", "Ge", "Ge", "Ge", "Ge", "Ge", "Ge", "Ge", "Ge", "Ge", "Ge", "Ge", "Ge", "Ge", "Ge", "Ge", "Ge", "Ge", "Ge", "Ge", "Ge", "Ge", "Ge", "Ge", "Ge", "Ge", "Ge", "Zr", "Zr", "Ge", "Zr", "Zr", "Ge", "Ge", "W", "W", "W", "W", "Zr", "Zr", "W", "W", "Zr", "Zr", "W", "W", "W", "W", "Zr", "Zr", "W", "W", "W", "W"], "cartesian_positions_angstrom": [[-5.282, 4.455, -16.109], [-2.288, 3.08, -16.082], [-2.276, 0.171, -16.065], [-7.357, 1.609, -15.845], [-4.254, 1.61, -14.808], [-0.272, 4.418, -14.487], [-1.853, 1.682, -13.896], [-6.022, 3.107, -13.68], [-6.046, 0.105, -13.646], [-3.271, 4.504, -13.546], [-7.926, 1.592, -12.151], [-4.217, 1.628, -11.93], [-0.964, 4.218, -11.894], [-6.203, 4.345, -11.194], [-3.412, 4.791, -10.697], [-2.093, 1.588, -10.199], [-6.103, 1.551, -10.031], [-0.204, 0.072, -9.837], [-3.978, 4.312, -8.187], [-2.069, 2.778, -8.045], [-5.998, 2.871, -8.006], [-0.054, 4.193, -7.952], [-6.02, 1.419, -6.02], [-2.007, 1.419, -6.02], [-4.013, 0.0, -6.02], [0.0, 0.0, -6.02], [-4.013, 4.257, -4.013], [0.0, 4.257, -4.013], [-2.007, 2.838, -4.013], [-6.02, 2.838, -4.013], [-2.007, 1.419, -2.007], [-6.02, 1.419, -2.007], [0.0, 0.0, -2.007], [-4.013, 0.0, -2.007], [0.0, 4.257, 0.0], [-4.013, 4.257, 0.0], [-6.02, 2.838, 0.0], [-2.007, 2.838, 0.0], [-6.02, 1.419, 2.007], [-2.007, 1.419, 2.007], [-4.013, 0.0, 2.007], [0.0, 0.0, 2.007], [-4.013, 4.257, 4.013], [0.0, 4.257, 4.013], [-2.007, 2.838, 4.013], [-6.02, 2.838, 4.013], [-2.007, 1.419, 6.02], [-6.02, 1.419, 6.02], [0.0, 0.0, 6.02], [-4.013, 0.0, 6.02], [-2.014, 2.855, 7.972], [-8.014, 4.307, 8.073], [-6.034, 2.806, 8.097], [-4.029, 4.253, 8.037], [-2.069, 1.414, 9.968], [0.059, 0.184, 10.102], [-6.175, 1.922, 10.411], [-3.707, 5.145, 10.365], [-2.206, 3.431, 11.404], [-6.056, 4.579, 11.706], [-4.123, 1.686, 12.168], [-0.571, 4.914, 12.494], [-0.924, 1.883, 13.725], [-2.895, 4.65, 13.873], [-5.611, 3.21, 14.061], [-5.621, 0.316, 14.066], [-7.737, 4.626, 14.903], [-3.652, 1.762, 15.07], [-1.696, 3.212, 16.285], [-1.683, 0.368, 16.289], [-6.755, 1.776, 16.328], [-4.705, 4.606, 16.451], [-3.703, 1.779, 17.636], [-7.725, 4.623, 17.553], [-2.671, 4.618, 18.928], [-0.725, 1.78, 18.898], [-5.724, 0.363, 18.914], [-5.722, 3.195, 18.914], [-7.735, 4.621, 20.188], [-3.703, 1.782, 20.241], [-6.695, 1.783, 21.472], [-4.721, 4.62, 21.54], [-1.734, 3.198, 21.537], [-1.733, 0.362, 21.538], [-3.692, 1.784, 22.935], [-7.753, 4.623, 22.769]]}, "structure_relaxed_in_r2scan": {"lattice_angstrom": [[0.0, 5.676, 0.0], [-8.027, 0.0, 0.0], [-3.364, -2.668, 40.0]], "species": ["Zr", "W", "W", "Zr", "W", "W", "Ge", "Ge", "Ge", "Zr", "Zr", "Zr", "Ge", "Zr", "Ge", "Ge", "Ge", "Ge", "Ge", "Ge", "Ge", "Ge", "Ge", "Ge", "Ge", "Ge", "Ge", "Ge", "Ge", "Ge", "Ge", "Ge", "Ge", "Ge", "Ge", "Ge", "Ge", "Ge", "Ge", "Ge", "Ge", "Ge", "Ge", "Ge", "Ge", "Ge", "Ge", "Ge", "Ge", "Ge", "Ge", "Ge", "Ge", "Ge", "Ge", "Ge", "Ge", "Ge", "Ge", "Zr", "Zr", "Ge", "Zr", "Zr", "Ge", "Ge", "W", "W", "W", "W", "Zr", "Zr", "W", "W", "Zr", "Zr", "W", "W", "W", "W", "Zr", "Zr", "W", "W", "W", "W"], "cartesian_positions_angstrom": [[-5.3, 4.46, -16.057], [-2.348, 3.073, -16.027], [-2.354, 0.152, -16.028], [-7.437, 1.614, -15.817], [-4.352, 1.608, -14.774], [-0.348, 4.476, -14.47], [-1.918, 1.607, -13.866], [-6.084, 3.152, -13.628], [-6.085, 0.08, -13.591], [-3.317, 4.49, -13.528], [-7.96, 1.609, -12.158], [-4.196, 1.66, -11.909], [-1.009, 4.231, -11.833], [-6.243, 4.364, -11.142], [-3.472, 4.796, -10.72], [-2.11, 1.582, -10.152], [-6.122, 1.536, -10.057], [-0.242, 0.083, -9.815], [-3.962, 4.318, -8.19], [-2.039, 2.799, -8.026], [-5.958, 2.834, -8.018], [-0.008, 4.192, -7.953], [-6.02, 1.419, -6.02], [-2.007, 1.419, -6.02], [-4.013, 0.0, -6.02], [0.0, 0.0, -6.02], [-4.013, 4.257, -4.013], [0.0, 4.257, -4.013], [-2.007, 2.838, -4.013], [-6.02, 2.838, -4.013], [-2.007, 1.419, -2.007], [-6.02, 1.419, -2.007], [0.0, 0.0, -2.007], [-4.013, 0.0, -2.007], [0.0, 4.257, 0.0], [-4.013, 4.257, 0.0], [-6.02, 2.838, 0.0], [-2.007, 2.838, 0.0], [-6.02, 1.419, 2.007], [-2.007, 1.419, 2.007], [-4.013, 0.0, 2.007], [0.0, 0.0, 2.007], [-4.013, 4.257, 4.013], [0.0, 4.257, 4.013], [-2.007, 2.838, 4.013], [-6.02, 2.838, 4.013], [-2.007, 1.419, 6.02], [-6.02, 1.419, 6.02], [0.0, 0.0, 6.02], [-4.013, 0.0, 6.02], [-2.027, 2.859, 7.969], [-8.007, 4.27, 8.046], [-6.016, 2.786, 8.082], [-4.04, 4.263, 8.079], [-2.048, 1.397, 9.94], [0.057, 0.182, 10.013], [-6.101, 1.825, 10.366], [-3.605, 5.111, 10.432], [-2.099, 3.394, 11.414], [-6.052, 4.648, 11.648], [-4.11, 1.738, 12.152], [-0.573, 5.003, 12.48], [-0.927, 1.896, 13.823], [-2.869, 4.687, 13.912], [-5.652, 3.248, 14.024], [-5.636, 0.338, 14.048], [-7.751, 4.667, 14.932], [-3.72, 1.808, 15.097], [-1.728, 3.239, 16.298], [-1.713, 0.385, 16.315], [-6.772, 1.806, 16.338], [-4.719, 4.628, 16.433], [-3.734, 1.79, 17.629], [-7.731, 4.636, 17.534], [-2.686, 4.632, 18.903], [-0.744, 1.796, 18.874], [-5.742, 0.377, 18.916], [-5.74, 3.208, 18.912], [-7.751, 4.628, 20.141], [-3.717, 1.792, 20.222], [-6.708, 1.786, 21.435], [-4.727, 4.63, 21.493], [-1.729, 3.205, 21.477], [-1.73, 0.372, 21.484], [-3.676, 1.783, 22.875], [-7.76, 4.627, 22.72]]}}], "notes_on_the_results": {"notes": ["in its cell the two crystals have mixed, so the interface isn't abrupt: the barrier there is that of the mixed layer found, and not of the contact's own crystal and face, and the interface energy includes the heat of that reaction, as far as this thin cell and short search let it go", "the search could add or remove atoms at the chemical potentials given, as if from a reservoir, and the interface energy includes what that gained; had the two crystals been their only source, with pure elements left over, the same cells would give −0.46 J/m², or less if those elements reacted in turn"]}, "run_times": ["structure search with the learned potential PET-MAD, 3 runs (86 to 182 atoms): 470 to 1,274 s each on 16 vCPUs (AMD EPYC).", "r²SCAN relaxation in our DFT code (86 atoms): 194 s on 16 vCPUs (Intel Xeon).", "r²SCAN single point in our DFT code (86 atoms): 292 s on 16 vCPUs (AMD EPYC)."]}